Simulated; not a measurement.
{"formula": "Mg2SnO4", "space_group": "P4_122", "property": "lattice thermal conductivity", "of": {"temperature_K": 300}, "method": {"name": "the phonons' Boltzmann equation with three-phonon, four-phonon and isotope scattering, and wave-like tunnelling between branches, on forces from r²SCAN", "program": "The DFT code, phono3py 4.13 and FourPhonon 1.3, with our own scripts for the force constants", "known_error": "In our test of r²SCAN near 300 K on 44 crystals that are bonded in three dimensions, it lay typically 13% above single crystals' measured values and 50% above polycrystals', and one in ten was off by a factor of 2."}, "notes": ["The crystal is taken as perfectly ordered, and any mixing of its elements on one kind of site, as in a solid solution, would usually lower the conductivity, and greatly if their masses differ widely.", "The conductivity is a mean over directions, for the perfect lattice as it is at 0 K, whether or not that survives to this temperature.", "The force constants were fitted to the forces in 50 randomly displaced supercells, with Born charges found by perturbation theory with r²SCAN.", "The strongest bonds set the cubic forces' share, which says little of a loosely held atom.", "The carriers' medians are weighted by the heat that each mode carries, and that of the free path needn't be the product of the other two. These medians follow whichever modes still carry the heat, so more scattering can raise them.", "Branches are counted from the lowest at each wavevector.", "The phonons' mesh has 245 wavevectors, and a listed mode's share of the heat is that of all its equivalent wavevectors together. The modes nearest Γ also stand for the longer waves that the mesh misses, so their shares, and those of the lowest frequencies, depend on the mesh.", "Tunnelling between branches is in the conductivity, and is left out of the shares of the heat and of the medians.", "The grains' walls are taken to scatter every phonon. The values by axis within one grain have the bulk crystal's tunnelling.", "An element's sites are numbered in the order in which the structure lists them.", "Wavevectors q are in the reciprocal axes of the conventional cell.", "The values leave out spin–orbit coupling.", "The remaining notes are on the crystal's structure and ground state.", "The gap in r²SCAN is typically 20 to 30% too narrow, by our tests."], "structure": {"cell": {"a": 6.113, "c": 8.635}, "sites": [["Mg", "4a", 0, 0.2326, 0], ["Mg", "4c", 0.251, 0.251, 0.375], ["Sn", "4b", 0.5, 0.2343, 0], ["O", "8d", 0.0132, 0.2532, 0.7578], ["O", "8d", 0.2552, 0.4782, 0.9905]], "relaxed_in": "r²SCAN", "starting_structure": "a calculated one from the Alexandria database"}, "values": {"conductivity_W_per_m_K": 17, "conductivity_by_axis_W_per_m_K": {"a": 17, "b": 17, "c": 18}, "isotopically_pure_conductivity_W_per_m_K": 18, "conductivity_in_100_nm_grains_W_per_m_K": 6.9, "conductivity_by_axis_within_one_100_nm_grain_W_per_m_K": {"a": 6.7, "b": 6.7, "c": 7.3}, "frequency_below_which_heat_is_carried_in_100_nm_grains_cm-1": {"50%": 90, "90%": 221}, "percent_of_heat_by_the_lowest_three_branches_in_100_nm_grains": 70, "lattice_thermal_diffusivity_mm2_per_s": 6.4, "isochoric_heat_capacity_MJ_per_m3_K": 2.66, "heat_carriers": {"median_free_path_nm": 200, "median_speed_km_per_s": 4.0, "median_lifetime_ps": 34, "percent_of_heat_capacity_that_carries_half_the_heat": 0.4}, "frequency_below_which_heat_is_carried_cm-1": {"50%": 65, "90%": 116}, "percent_of_heat_by_frequency_cm-1": {"0 to 40": 22, "40 to 60": 25, "60 to 80": 18, "80 to 100": 18, "100 to 120": 7, "120 to 140": 2, "140 to 160": 1, "160 to 180": 1, "180 to 200": 1, "over 200": 5}, "percent_of_heat_by_branch": {"1": 25, "2": 40, "3": 22, "4": 3, "5": 2, "6": 0, "7 to 84": 8}, "modes_that_carry_the_most_heat": [{"branch": 2, "at": "q = (1/7, 0, 0)", "equivalent_wavevectors": 4, "frequency_cm-1": 35, "speed_km_per_s": 4.4, "lifetime_ps": 190, "percent_of_heat": 8.5}, {"branch": 3, "at": "q = (1/7, 0, 0)", "equivalent_wavevectors": 4, "frequency_cm-1": 57, "speed_km_per_s": 7.0, "lifetime_ps": 57, "percent_of_heat": 6.4}, {"branch": 3, "at": "q = (1/7, 0, 1/5)", "equivalent_wavevectors": 8, "frequency_cm-1": 80, "speed_km_per_s": 6.7, "lifetime_ps": 31, "percent_of_heat": 5.5}, {"branch": 2, "at": "q = (0, 0, 1/5)", "equivalent_wavevectors": 2, "frequency_cm-1": 35, "speed_km_per_s": 4.4, "lifetime_ps": 210, "percent_of_heat": 4.7}, {"branch": 2, "at": "q = (1/7, 0, 1/5)", "equivalent_wavevectors": 8, "frequency_cm-1": 42, "speed_km_per_s": 3.8, "lifetime_ps": 72, "percent_of_heat": 4.2}, {"branch": 1, "at": "q = (0, 0, 1/5)", "equivalent_wavevectors": 2, "frequency_cm-1": 34, "speed_km_per_s": 4.3, "lifetime_ps": 190, "percent_of_heat": 4.0}, {"branch": 2, "at": "q = (1/7, 1/7, 1/5)", "equivalent_wavevectors": 8, "frequency_cm-1": 59, "speed_km_per_s": 4.2, "lifetime_ps": 62, "percent_of_heat": 3.9}, {"branch": 1, "at": "q = (1/7, 1/7, 0)", "equivalent_wavevectors": 4, "frequency_cm-1": 48, "speed_km_per_s": 4.2, "lifetime_ps": 94, "percent_of_heat": 3.3}], "heat_capacity_weighted_anharmonic_linewidth_percent_of_frequency": 0.9, "cubic_forces_at_classical_thermal_displacements_percent_of_harmonic": 15, "four_phonon_percent_of_heat_carrying_phonons_scattering": 2, "tunnelling_percent_of_conductivity": 3}, "ground_state": {"method": "r²SCAN", "program": "dft", "energy_above_hull_meV_per_atom": 0, "magnetic_order": "none"}, "notes_on_the_results": {"notes": ["The conductivity would be 2% higher without four-phonon scattering, and unchanged in the relaxation-time approximation.", "Our own correction for the longest sound waves, which phono3py's mesh samples poorly, gives 20% of the conductivity.", "Tunnelling isn't calculated again for the mean values without four-phonon scattering, with one isotope of each element and in grains, but is held at 0.46 W/(m K).", "By the fitted force constants, the lowest optical mode at Γ is 115 cm⁻¹, moving the atoms mostly perpendicular to c, with 80% of its kinetic energy on Sn and 12% on O; and the lowest mode of the waves that double the cell, at Z, is 79 cm⁻¹, moving the atoms mostly perpendicular to c, with 61% of its kinetic energy on Sn, 24% on O (12% on O2 and 11% on O1) and 16% on Mg.", "A separate calculation of its harmonic spectrum, by frozen waves, found no imaginary mode at its own wavevectors."]}, "run_times": {"this_property": ["Drawing of randomly displaced supercells: 3 s on 4 vCPUs (AMD EPYC).", "r²SCAN single point, 54 runs: from 7 s (112 atoms, 2 k-points) to 33 s (140 atoms, 6 k-points) on 16 vCPUs (AMD EPYC), summing to 14 min.", "r²SCAN DFPT permittivity and Born charges with their ground state (28 atoms, 36 k-points, further k-points of its own for the field's response): 17 s on 16 vCPUs (AMD EPYC).", "phono3py and FourPhonon, phonon Boltzmann transport with three-phonon scattering and randomly sampled four-phonon processes, after a fit of force constants to given forces (28 atoms, 245 three-phonon q-points): 5.4 min on 16 vCPUs (AMD EPYC).", "Together these used 5.3 vCPU-hours."]}}